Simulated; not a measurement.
{"formula": "AmCl3", "space_group": "P6_3/m", "property": "magnetic ground state among collinear orders", "method": {"name": "r²SCAN", "program": "dft", "known_error": "On compounds of Ce, Yb and the actinides in our tests, it told rightly whether a magnet has a net moment or is an antiferromagnet in 29 of 41, and gave moments to 30 of 43 that have no magnetic order."}, "notes": ["The moments are spins alone, and a site's is that within a sphere whose radius is about 0.4 of its atom's shortest bond.", "The values with spin–orbit coupling rest on a further run, with no atom moved and the spins started along c. All the others leave it out.", "Nearly all the compounds of Am from which the hull is built are copies of like elements' compounds, so a missing competing phase is likelier than usual.", "A partly filled 5f shell has several states in r²SCAN, and a calculation can end in one that is up to 0.1 eV per atom above the lowest, with another gap and another ranking of the magnetic orders. In our tests against measurement, r²SCAN bound trivalent americium too weakly, by about 0.8 eV for each Am atom, and tetravalent by 0.4. So it can make americium divalent where it really isn't.", "The moments on americium are the spins alone, without the orbital moment. In trivalent americium, the usual kind, the orbital moment cancels the spin, so americium may really have no moment.", "r²SCAN puts the filled 5f levels of americium too high and the empty ones too low, so the real gap may be much wider than r²SCAN's, as it was by 1.5 to 2 eV in our tests of three dioxides.", "The ground state's two gaps alone don't show whether spin–orbit coupling has inverted the bands.", "With spin–orbit coupling a gap in r²SCAN is usually too narrow, unless the bands are inverted, so it needn't be nearer the real one than the gap without."], "caution": "Some of these results are doubtful; see the notes after them.", "values": {"magnetic_order": "ferromagnetic", "kind_of_order_is_decided_in_this_method": true, "net_moment_μB_per_formula_unit": 6.0, "magnetisation_T": 0.69, "site_moments_μB": {"Am": 5.84, "Cl": [-0.02, -0.05]}, "with_spin_orbit": {"sizes_of_spin_moments_μB": {"Am": 5.64}, "net_spin_moment_μB_per_formula_unit": 5.83}, "without_it_on_the_same_k_points": {"sizes_of_spin_moments_μB": {"Am": 5.84}, "net_spin_moment_μB_per_formula_unit": 6.0}, "list_of_orders_from_another_structure_or_filling": [{"order": "parallel spins", "energy_meV_per_magnetic_atom": 0}, {"order": "spins opposed in none of the Am–Am pairs at 4.24 Å, none at 4.77 Å, all at 4.81 Å and all at 7.44 Å", "energy_meV_per_magnetic_atom": 2.1}, {"order": "spins opposed in none of the Am–Am pairs at 4.24 Å, half at 4.77 Å, none at 4.81 Å and none at 7.44 Å", "energy_meV_per_magnetic_atom": 2.3}, {"order": "spins opposed in none of the Am–Am pairs at 4.24 Å, half at 4.77 Å, none at 4.81 Å and all at 7.44 Å", "energy_meV_per_magnetic_atom": 3.0}, {"order": "spins opposed in all of the Am–Am pairs at 4.24 Å, half at 4.77 Å, half at 4.81 Å and all at 7.44 Å", "energy_meV_per_magnetic_atom": 11.6}]}, "structure": {"cell": {"a": 7.425, "c": 4.243}, "sites": [["Am", "2c", "1/3", "2/3", 0.25], ["Cl", "6h", 0.3894, 0.0855, 0.25]], "relaxed_in": "r²SCAN", "starting_structure": "a measured one from the Crystallography Open Database"}, "ground_state": {"method": "r²SCAN", "program": "dft", "energy_above_hull_meV_per_atom": 0}, "notes_on_the_results": {"notes": ["By their coarse meshes of k-points, the list's energies can be several meV off.", "The runs in the list of orders had another structure, spin state or filling of the orbitals than the ground state, so their energies don't measure the coupling of its spins.", "This is the lowest state found from 16 collinear starts. The list's distances and energies, per Am, are from rougher runs with fewer k-points, on one structure close to the final one. With the two compared states relaxed and with the full k-points, the best other state lies 2.1 meV per Am higher. The list leaves out further states, from +6.0 up.", "Parallel spins gain 93 meV per Am on leaving the crystal's symmetry, under which the electrons share a degenerate level's orbitals equally. That comes from filling some of those orbitals rather than others, together with the distortion, and mostly from the filling if the atoms hardly move.", "Spin–orbit coupling, which the search of orders leaves out, splits an f shell's levels by itself, so the real crystal may gain nothing by distorting.", "A distortion to a lower symmetry strains the crystal by up to 0.7% and shifts atoms by up to 0.04 Å, which is averaged out in the structure that is given. Before that averaging, Am has 9 Cl at 2.87 to 2.96 Å."]}}